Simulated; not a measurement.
{"series": "Scattering at V3Si(100), ending in Si and V, under a thin layer or a sheet", "what_changes": "the layer", "about": "These values are gathered from the members' own records, and the series may have further members that aren't given here. A pair of members is compared in the methods that have both. The methods disagree on it if two put it in opposite orders, each by more than any stated margin, and it's otherwise too close to tell if one is within that margin. Signs are counted likewise. A percentage is null where the mean size is within the margin. Agreement between methods doesn't show that they're right.", "quantities": [{"quantity": "drift_lost", "methods_and_checks": ["Plane-wave PAW DFT in the DFT code gave the probabilities with which the face reflects each Bloch state at the Fermi level of a half-infinite crystal into each other one. Boltzmann's equation then gave what that costs a current along the face, with the crystal's own band velocities and one mean free path for all states. Nothing is fitted. Structures were relaxed in r²SCAN (with rVV10 under a sheet), in cells about 1 nm wide, but for steps and ordered layers. A learned potential first relaxed any defects and roughness, and annealed or melted any cover that was laid at random, which may have ordered. All methods share those structures. Faces and their endings were chosen by their geometry, and not by their energies. drift_lost is 0 for a face that keeps every electron's velocity along it, and 1 for a diffuse one, and it passes 1 where electrons are turned back. One minus it is the specularity that gives a thick film the same resistivity under Fuchs' boundary condition on this crystal's own Fermi surface. That isn't the one that the free-electron formula would fit, nor the share that keeps its wavevector. The added resistivity times the thickness is for one such face on a film that is much thicker than the mean free path, and doesn't depend on that path. Both are means over the current's directions in the face, unless one is named. A point defect's cross-section is the rise in drift_lost over the flat bare face's, times the area for each defect. The atoms are frozen. Left out are roughness on scales beyond the cell, any conduction by surface states or by a covering layer itself, collisions while an electron lingers at the face, and a thin film's own quantised bands. This method missed its lab check. The main method differed from 14 measured rises in resistivity of thin single-crystal films, of 6 elemental metals, by a factor of 1.8 on average (all too low), with a guessed roughness or cover and the other face diffuse. In the one magnet it was over fourfold too low. It differed from 12 measured effects of covering or roughening a face by a factor of 2.0 on average, and on differences between one metal's covers did hardly better than predicting none. Nearly all of those measurements are from one laboratory. No compound has a firm check. Earlier calculations of scattering at faces missed too. For adsorbates in eight small cells, a cutoff of 570 eV, a thicker slab and a denser self-consistent mesh each moved drift_lost by at most 1.5%, four times the summed k-points by at most 3% (but one bare face's by 7%), and a deeper and finer relaxation by at most 6%. Cells 1.5 times as wide moved it by at most 3% for four rough faces and by +13% for an oxidised one, and raised four lone adsorbates' cross-sections by 0 to 23%. A smearing of 0.2 eV can itself change a face's reflections. Quantum wave packets, in tight-binding models fitted to DFT, were run on wide unrelaxed films 4 to 10 nm thick, with a lifetime of 15 fs. Their rise over the bulk's resistivity was the following multiple of this model's for the same finite film: 1.07 to 1.4 for rough Cu(111) and Cu(100), 1.4 to 1.6 for rough Rh(111), 1.6 to 2.4 for rough Mo(100), 0.8 to 0.9 for flat Cu(111), 1.2 to 1.3 for flat Rh(111), and 1.6 to 1.9 for flat Mo(100). On flat Cu(100) they gave a rise of 2 to 4%, where this model gives under 0.5%."]}]}